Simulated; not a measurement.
{"formula": "SrPdIrO6", "space_group": "P-31c", "property": "effective masses", "method": {"name": "r²SCAN without spin–orbit coupling or phonons, as the bare bands' conductivity masses, averaged over each edge's carriers at 300 K", "program": "The DFT code and BoltzTraP2 26.3.1", "known_error": "We have no test on magnets or on bands as narrow as its electrons' and holes', whose masses depend strongly on the functional, and whose real carriers often hop as small polarons."}, "notes": ["A carrier's mass is the harmonic mean over directions.", "The distance to the next band is the least at one k-point, among the states within 0.1 eV of the edge.", "Spin–orbit coupling on its heavy atoms can change the masses markedly.", "The moments are held in their order, which a real crystal may have lost at 300 K. Another order, even of nearly the same energy, can halve or double a heavy mass.", "Values are capped at 50 mₑ. A heavier mass is only rough, and the interpolation's noise can make it far too light.", "The remaining notes are on the crystal's structure and ground state.", "The magnetic orders were compared without spin–orbit coupling, which is strong on Ir, and can change which is lowest.", "r²SCAN can choose the wrong magnetic order, or give one to a crystal that really has none."], "caution": "Some of these results are doubtful; see the notes after them.", "values": {"electron_mass_mₑ": 25, "electron_masses_by_direction_mₑ": {"in the ab plane": 17, "along c": "over 50"}, "electron_density_of_states_mass_mₑ": 16, "effective_density_of_conduction_states_at_300_K_per_cm3": 1.6e+21, "conduction_bottom_at": "A", "distance_to_the_next_conduction_band_of_its_spin_eV": 0.13, "hole_mass_mₑ": 4.0, "hole_masses_by_direction_mₑ": {"in the ab plane": 2.7, "along c": "over 50"}, "hole_density_of_states_mass_mₑ": 9.6, "effective_density_of_valence_states_at_300_K_per_cm3": 7.4e+20, "valence_top_at": "L", "distance_to_the_next_valence_band_of_its_spin_eV": 0.15}, "structure": {"cell": {"a": 5.199, "c": 10.728}, "sites": [["Sr", "2b", 0, 0, 0], ["Pd", "2c", "1/3", "2/3", 0.25], ["Ir", "2d", "2/3", "1/3", 0.25], ["O", "12i", 0.0093, 0.3746, 0.6504]], "relaxed_in": "r²SCAN", "starting_structure": "a calculated one from the Alexandria database"}, "ground_state": {"method": "r²SCAN", "program": "dft", "energy_above_hull_meV_per_atom": 0, "magnetic_order": "antiferromagnetic"}, "notes_on_the_results": {"notes": ["Electrons, whose edge lies at A: 16.8 mₑ in the ab plane and 3200 along c, with a harmonic mean of 25.2. Their density-of-states mass, with all bands and valleys, is 16.1 mₑ. At the edge's own wavevector, the next band of its spin lies 0.30 eV higher. Among the states within 0.1 eV of the edge, that vertical distance falls to about 0.13 eV.", "Holes, whose edge lies at L: 2.69 mₑ in the ab plane and 240 along c, with a harmonic mean of 4.01. Their density-of-states mass, with all bands and valleys, is 9.56 mₑ. At the edge's own wavevector, the next band of its spin lies 0.33 eV lower. Among the states within 0.1 eV of the edge, that vertical distance falls to about 0.15 eV.", "HSE06 puts the conduction bottom at Γ, so the electrons' masses may differ from these.", "HSE06 puts the valence top at M, so the holes' masses may differ from these.", "The gap of these bands, 0.70 eV, is well under HSE06's, 1.88, so their edges may be other states than the real ones, or have other shapes.", "The remaining notes are on the crystal's structure and ground state.", "Without a U, the gap in r²SCAN of a compound with moments on an open d shell can be several times too narrow."]}, "run_times": {"this_property": ["r²SCAN single point with band energies, 4 runs (18 atoms, 196 k-points, spin-polarised): from 23 s (bands at 35 k-points) to 73 s (bands at 320 k-points) on 16 vCPUs (AMD EPYC), summing to 3.4 min.", "BoltzTraP2, band interpolation and Boltzmann transport (18 atoms, 14 bands, 148 irreducible k-points): 9 s on 4 vCPUs (AMD EPYC).", "Together these used 55 vCPU-minutes."]}}